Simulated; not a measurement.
{"formula": "BaYPd8B2", "space_group": "P6/mmm", "property": "optical response and colour of a metal", "method": {"name": "r²SCAN", "program": "dft", "known_error": "In our tests on 21 metals, its reflectance near 633 nm missed the measured one by 4 percentage points in the median, but by 19 to 28 in copper, TiN and AuAl₂, and in an earlier test by 38 in VN."}, "notes": ["The spectrum is that of independent particles, without local fields or spin–orbit coupling. The free electrons' damping isn't calculated, but taken as 0.1 eV. The transitions between bands are smeared by 0.1 eV, and their lifetimes, which would smooth peaks and dips, are left out.", "A reflectance is a flat surface's at normal incidence, and the colour is that of its mirror reflection in daylight. They and ε are means over polarisations. The film is free-standing and has that mean ε, and the sunlight is AM1.5G. The sphere is far smaller than the wavelength, and a value for a range is a mean over photon energy.", "The lowest plasmon is taken as the first energy at which ε₁ rises through zero with an ε₂ under 2, or under 5 if that zero is sharp. The strongest peak of energy loss can lie far higher."], "structure": {"cell": {"a": 5.49, "c": 7.627}, "sites": [["Ba", "1a", 0, 0, 0], ["Y", "1b", 0, 0, 0.5], ["Pd", "2c", "1/3", "2/3", 0], ["Pd", "6i", 0.5, 0, 0.3079], ["B", "2d", "1/3", "2/3", 0.5]], "relaxed_in": "r²SCAN", "starting_structure": "a calculated one, made by putting other elements into a structure from the Materials Project or the Crystallography Open Database and relaxing it with the learned potential PET-OMat"}, "values": {"unscreened_plasma_energy_of_free_electrons_eV": 3.42, "least_unscreened_plasma_energy_over_polarisations_eV": 2.73, "polarisation_of_plasmon_and_onset": "along c", "lowest_plasmon_eV": 5.66, "interband_onset_eV": null, "reflectance_percent": {"450 nm": 49, "550 nm": 58, "633 nm": 57, "650 nm": 56}, "permittivity_at_633_nm": {"ε1": -1.4, "ε2": 22}, "interband_ε2": {"0.5 eV": 61, "0.75 eV": 63, "1 eV": 36, "1.25 eV": 26, "1.5 eV": 20, "2 eV": 22, "3 eV": 11, "5 eV": 5.3}, "plasmonic_quality_−ε1/ε2_at_633_nm": 0.06, "colour_CIELAB": {"L*": 80, "a*": -3, "b*": 7, "C*": 8}, "sunlight_absorbed_by_an_opaque_piece_percent": 42, "daylight_through_a_10_nm_film_percent": 24, "width_of_hyperbolic_range_eV": 0.0, "absorption_of_a_small_sphere_in_water_um2_per_um3": {"400 to 700 nm": 18, "700 to 1350 nm": 5.7}, "mean_interband_ε2_from_800_to_2500_nm": 41}, "ground_state": {"method": "r²SCAN", "program": "dft", "energy_above_hull_meV_per_atom": 29, "magnetic_order": "none"}, "notes_on_the_results": {"notes": ["The free electrons' plasma energy is 3.42 eV (2.7 across c and 4.5 along c). The plasmon is given for light polarised along c, where the crystal conducts best. With the transitions between bands, the lowest plasmon lies at 5.66 eV, where that polarisation's ε₁ rises through zero and ε₂, with the free electrons' part, is 3.0. With such a loss a zero counts only if its width is under a fifth of its energy, and this one's width is 1.00 eV. By axis, the lowest plasmons are: none under 8 eV (a zero at 0.32 eV is too damped) across c and 5.66 eV along c.", "Up to 8 eV, the mean ε₂ of the transitions between bands has a local peak of 65 at 0.6 eV. For light polarised along c, the ε₂ of the transitions between bands is already over 1 at 0.3 eV, the lowest energy that is looked at, so no onset is given. A clear window, in which it stays under 1 just above the plasmon, is looked for only where the plasmon lies under 5 eV.", "At 633 nm, by axis, ε is 1.0 + 22i across c and −6.3 + 24i along c. Depending on the polarisation, it reflects 54% across c and 62% along c, a contrast of 8 points.", "Between 0.5 and 5 eV, a small sphere of it in water absorbs with its most prominent peak at 4.52 eV, where its cross-section for each volume is 84 μm² per μm³ and ε is −1.4 + 4.4i for the polarisation that absorbs most. The sphere's plasmon needs ε₁ near −3.5 and a small ε₂.", "From 1.47 eV to 2.03 eV, ε₁ is negative for one polarisation and positive for another, and that is the widest of several such stretches. But to count as hyperbolic it has to be larger in size than ε₂ in both, and no such range is 0.05 eV wide. Within that stretch it comes nearest at 1.59 eV, where ε is 3.2 + 18i across c and −3.9 + 23i along c."]}, "run_times": {"this_property": ["r²SCAN single point with independent-particle optics (12 atoms, 384 k-points, 197 bands, k·p interpolation between the k-points): 2.2 min on 4 vCPUs (AMD EPYC)."]}}